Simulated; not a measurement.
{"formula": "YNiRh4Ga2", "space_group": "P4/mmm", "property": "magnetic moments under pressure", "method": {"name": "r²SCAN, from cells of slightly less and more volume with the shape and atoms relaxed, at 0 K", "program": "dft", "known_error": "In our tests of r²SCAN on three strongly magnetic metals, the net moment's fall with pressure was within 12% of the measured one in two of them, but three times too small in YFe₂, and in 29 crystals whose d ln m/d ln V was 1 or more, another meta-GGA found no magnetic order in half, and typically differed by a factor of two in the rest."}, "notes": ["The remaining notes are on the crystal's structure and ground state.", "r²SCAN can give a metal moments that are too large, or that the real one lacks, and can choose the wrong order."], "values": {"log_moment_slope_with_log_volume": 0.82, "hydrostatic_bulk_modulus_GPa": 180}, "structure": {"cell": {"a": 4.317, "c": 6.296}, "sites": [["Y", "1a", 0, 0, 0], ["Ni", "1d", 0.5, 0.5, 0.5], ["Rh", "4i", 0, 0.5, 0.2764], ["Ga", "1b", 0, 0, 0.5], ["Ga", "1c", 0.5, 0.5, 0]], "relaxed_in": "r²SCAN", "starting_structure": "a calculated one from the Open Quantum Materials Database"}, "ground_state": {"method": "r²SCAN", "program": "dft", "energy_above_hull_meV_per_atom": 50, "magnetic_order": "antiferromagnetic"}, "notes_on_the_results": {"notes": ["With 2% less and more volume (steps of 0.02 in ln V), and the shape and atoms relaxed, in the same magnetic order, the pressure changes by +3.76 and −3.42 GPa, which is a bulk modulus of 180 GPa. Each 1% of volume changes a by 0.33% and c by 0.34%.", "The integral of the spin density's size, which is 0.29 μB per atom, changes by −1.63% when squeezed and by +1.64% when stretched, so d ln m/d ln V is 0.82."]}, "run_times": {"this_property": ["r²SCAN relaxation in a fixed cell, 7 runs (16 atoms, 384 k-points, spin-polarised): from 39 s (1 step) to 98 s (3 steps) on 16 vCPUs (Intel Xeon), summing to 6.9 min."]}}